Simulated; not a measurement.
{"formula": "K2Mn2C12O12·2H2O", "space_group": "P2_1/c", "property": "vacancy", "of": {"defect": "O vacancy", "site": ["O", "4e", 0.3879, 0.1744, 0.5615], "charge": 0}, "method": {"name": "r²SCAN+rVV10 supercell, relaxed in a fixed cell", "program": "dft", "known_error": "In 25 pure metals the vacancy's energy was 0.3 eV from the measured one on average and up to 1.1 eV off, and O's in twelve oxides 0.8 eV and up to 1.9; no alloy or metallic compound was checked, and of magnetic compounds only two oxides, whose O vacancies were 0.3 and 0.9 eV too high."}, "notes": ["It is in an antiferromagnetic supercell of 136 atoms that repeats every 9.3 Å.", "In the compound the chemical potential of O is at most its element's, and wherever it is lower, the vacancy costs less by as much.", "Only the neutral defect was calculated, though in a crystal with a gap a charged one may cost less.", "An element's sites are numbered in the order in which the structure lists them.", "The remaining notes are on the crystal's structure and ground state.", "Without a U, the gap in r²SCAN+rVV10 of a compound with moments on an open d shell can be several times too narrow.", "r²SCAN+rVV10 can choose the wrong magnetic order, or give one to a crystal that really has none."], "structure": {"cell": {"a": 8.354, "b": 10.812, "c": 9.303, "beta": 118.49}, "sites": [["K", "4e", 0.1153, 0.1746, 0.1238], ["Mn", "4e", 0.4161, 0.5967, 0.6825], ["H", "4e", 0.3724, 0.1132, 0.4796], ["H", "4e", 0.4154, 0.2522, 0.524], ["C", "4e", 0.0529, 0.5618, 0.9], ["C", "4e", 0.1162, 0.6167, 0.7872], ["C", "4e", 0.1212, 0.0108, 0.6685], ["C", "4e", 0.173, 0.5536, 0.0674], ["C", "4e", 0.2441, 0.0314, 0.8487], ["C", "4e", 0.3443, 0.6286, 0.1325], ["O", "4e", 0.0355, 0.7067, 0.7002], ["O", "4e", 0.2051, 0.522, 0.4479], ["O", "4e", 0.2473, 0.5557, 0.7873], ["O", "4e", 0.3242, 0.7346, 0.0702], ["O", "4e", 0.3733, 0.1074, 0.8873], ["O", "4e", 0.3879, 0.1744, 0.5615], ["O", "4e", 0.4938, 0.587, 0.2417]], "relaxed_in": "r²SCAN+rVV10", "starting_structure": "a measured one from the Crystallography Open Database"}, "values": {"formation_energy_with_its_atom_put_in_its_element_eV": 3.44, "the_same_with_no_atom_moved_eV": 6.5, "element_as": "O₂ molecules", "change_of_net_moment_muB": 0.0}, "ground_state": {"method": "r²SCAN+rVV10", "program": "dft", "energy_above_hull_meV_per_atom": 127, "magnetic_order": "antiferromagnetic"}, "notes_on_the_results": {"notes": ["Of the sites that DFT relaxed, the cheapest is O6.", "Relaxing moves the nearest atoms: 2 H by 0.50 Å inwards on average. The distances that shorten by 0.4 Å or more, to under 3.6 Å, are 1 H–H from 1.55 to 0.75 Å, 1 H–K from 3.80 to 3.29 Å, 1 C–H from 4.00 to 3.47 Å, 1 H–O from 3.79 to 3.25 Å and 1 H–O from 3.96 to 3.47 Å.", "The crystal's gap in r²SCAN+rVV10 is 1.73 eV, and the vacancy leaves no level deep in it, and no free electrons or holes. Its filled levels lie in the valence band or near it, so any electrons that it frees lie that low, which doesn't rule out a deep donor.", "A learned potential (PET-OMat) gave DFT its first guesses, and found no other low minimum by pushing the atoms around this vacancy. From the undistorted crystal, DFT reached the same energy. Also relaxed: O3 from its first guess, 0.88 eV higher (its largest move is O's 1.53 Å, its shortest new contact is C–O at 1.39 Å and its highest filled level lies about 0.8 eV above the valence band); O7, 1.08 eV higher (its largest move is O's 1.09 Å, its shortest new contact is C–Mn at 2.26 Å and its highest filled level lies about 0.7 eV above the valence band); O4, 1.11 eV higher (its largest move is Mn's 0.53 Å and its shortest new contact is C–Mn at 2.30 Å); O3 from the undistorted crystal, 1.44 eV higher; O2, 1.58 eV higher. Further sites were relaxed only with that potential, which puts O1 higher, though it can misrank them, but can't rule out O5."]}, "run_times": {"this_property": ["The learned potential PET-OMat, relaxations of a supercell with a vacancy (135 atoms, 7 defect positions): 8.7 min on 16 vCPUs (Intel Xeon).", "r²SCAN+rVV10 relaxation in a fixed cell, 12 runs (4 k-points, spin-polarised): from 64 s (136 atoms, 6 steps) to 3.6 min (135 atoms, 16 steps) on 16 vCPUs (AMD EPYC), summing to 25 min.", "r²SCAN+rVV10 single point, 8 runs (spin-polarised): from 17 s (68 atoms, 8 k-points) to 1.7 min (135 atoms, 4 k-points) on 16 vCPUs (AMD EPYC), summing to 6.6 min.", "Together these used 11 vCPU-hours.", "Its runs, timed or not, include those on the perfect crystal, but not any shared ones behind its element's energy."]}}